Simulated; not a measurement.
{"material": "amorphous Zr₅₈Pb₃₇Ba₅ oxide", "family": "optical oxide films and glasses", "design": {"base": "Zr", "second": "Ba", "second_percent": 5, "third": "Pb", "third_percent": 37, "fourth": null, "fourth_percent": 0}, "nominal_atomic_percent": {"Ba": 1.94, "O": 61.24, "Pb": 14.34, "Zr": 22.48}, "method": "One cell of this glass, which learned potentials quenched from the melt and DFT then relaxed. One cell's values scatter about the glass's. Springs kept the hot anions from pairing. So fast a quench leaves more disorder than a real glass has, and the composition may really crystallise or unmix. VASP then calculated the cells in r²SCAN+rVV10 at one k-point, without spin. A cell counts as relaxed if no force is over 0.15 eV/Å. A learned potential proposes how the ions follow a strain or a field, and directions in which it slides are pinned. That can leave one cell's modulus a fifth too high. The moduli are Voigt's averages, an upper bound. Neighbours are counted within 1.32 times the cation's usual distance to its three nearest anions, and their means are over the cations. The mean bond length averages each kind of bond's median. The formation energy is from the elements' crystals and molecules, whose runs had their own cutoff and k-meshes, with no correction. The electrons' responses are plain r²SCAN's. The spectrum is of independent electrons on a finer mesh, with the empty bands raised by HSE06's shift. Tauc's line is fitted where α is 30,000 to 200,000 per cm, and no gap is given where it ends well below the cells' lowest transitions. The index is at 633 nm, from ε∞ in a finite field, with that spectrum's dispersion.", "check_against_measurements": {"summary": "Against measurements on dense films and bulk glasses of oxides and oxynitrides, this method's mean error, and its root-mean-square error in a change, were: density 1% low and 5% (45 cases); Young's modulus 18% low and 21% (29 cases); index 1% high and 3% (34 cases); dielectric constant κ 3% low and 37% (76 cases); Tauc gap 13% low and 23% (31 cases, and 1 with no value). Over amorphous materials of all sorts, they were 1% high and 2% for 50 bond lengths, and 1% high and 13% for 53 coordination numbers. No formation energy or thermal conductivity was compared.", "properties": {"density": {"bar": "met", "least_change_taken_as_resolved": "12%"}, "Young's modulus": {"bar": "missed, with an error in a change of 21% (23% among films), against a bar of 11% and 64% for predicting no change", "least_change_taken_as_resolved": "26%"}, "refractive index": {"bar": "missed, with an error in a change of 4.1% among films, against a bar of 3.5% and 19% for predicting no change", "least_change_taken_as_resolved": "7%"}, "dielectric constant κ": {"bar": "missed, with an error in a change of 37% (45% among films), against a bar of 15% and 90% for predicting no change", "least_change_taken_as_resolved": "57%"}, "Tauc gap": {"bar": "missed, with an error in a change of 23%, against a bar of 9% and 39% for predicting no change", "least_change_taken_as_resolved": "26%"}, "mean bond length": {"bar": "missed, with an error in a change of 2.7% among films, against a bar of 2% and 22% for predicting no change", "least_change_taken_as_resolved": "4%"}, "mean coordination number": {"bar": "missed, with an error in a change of 13% (15% among films), against a bar of 10% and 69% for predicting no change", "least_change_taken_as_resolved": "17%"}}}, "known_limit": "In the comparison with measurements, five of nine films with much La or Zr had a calculated κ of 1.6 to 1.8 times the measured one, though two of LaLuO₃ had a third too little. So a rise in κ that comes from adding either may not be real.", "doubts": [], "atoms_in_the_cell": {"Ba": 2, "O": 60, "Pb": 14, "Zr": 22}, "density_g_per_cm3": 6.238, "youngs_modulus_gpa": 62.946, "mean_coordination": 5.553, "mean_bond_length_angstrom": 2.234, "formation_energy_ev_per_atom": -2.903, "static_dielectric_constant": 20.992, "refractive_index": 2.199, "tauc_gap_ev": 3.515, "bulk_modulus_gpa": 51.761, "shear_modulus_gpa": 24.26, "electronic_dielectric_constant": 4.594, "hse06_gap_between_levels_at_gamma_ev": 3.622, "failures": [], "structure_from_the_learned_potential": {"cubic_cell_side_angstrom": 11.925, "positions_angstrom": {"Ba": [[6.548, 9.757, 1.646], [11.17, 1.728, 6.796]], "O": [[10.532, 7.529, 1.663], [3.782, 10.274, 1.94], [9.052, 11.202, 9.089], [2.987, 3.453, 3.757], [11.869, 4.122, 7.545], [10.116, 6.576, 10.564], [4.816, 8.061, 7.606], [4.387, 6.943, 10.176], [1.279, 5.688, 9.691], [7.969, 11.635, 11.461], [7.705, 1.911, 8.583], [8.43, 8.537, 8.792], [1.915, 8.328, 2.964], [2.103, 11.856, 3.579], [10.722, 7.281, 7.937], [3.324, 6.674, 4.837], [7.738, 4.84, 3.925], [2.987, 9.336, 5.628], [6.84, 2.258, 11.315], [8.454, 4.961, 0.842], [7.026, 5.917, 7.805], [7.475, 6.409, 10.558], [1.77, 7.417, 11.835], [0.472, 1.937, 4.439], [2.719, 4.593, 0.674], [9.25, 5.447, 6.888], [7.123, 7.126, 1.436], [9.269, 2.712, 11.318], [0.818, 10.088, 0.637], [6.219, 4.07, 9.403], [4.252, 7.702, 1.033], [3.816, 5.543, 7.306], [6.292, 3.323, 6.381], [0.479, 9.798, 5.876], [3.724, 10.852, 7.92], [6.023, 8.978, 10.907], [4.623, 1.505, 8.797], [10.642, 1.496, 9.389], [4.262, 0.939, 4.528], [6.066, 0.163, 2.231], [8.664, 8.868, 11.751], [3.48, 1.751, 1.543], [1.7, 2.666, 9.092], [4.824, 5.63, 2.776], [10.929, 6.311, 4.722], [2.75, 2.92, 6.665], [3.296, 9.822, 10.784], [2.248, 8.579, 8.284], [5.794, 5.013, 0.145], [1.6, 11.81, 9.092], [11.597, 10.634, 3.334], [3.597, 4.542, 9.596], [1.883, 0.389, 6.48], [8.991, 2.822, 6.237], [11.697, 10.147, 8.489], [5.945, 3.253, 2.227], [1.385, 6.204, 6.904], [5.423, 8.59, 3.846], [8.941, 4.425, 9.328], [6.181, 10.651, 8.99]], "Pb": [[0.264, 6.467, 2.77], [0.219, 7.8, 9.881], [7.616, 1.488, 1.342], [4.497, 4.583, 5.226], [4.64, 2.66, 10.712], [8.605, 6.565, 4.999], [11.096, 3.578, 10.205], [6.163, 0.564, 7.581], [0.257, 0.839, 2.593], [11.726, 11.533, 10.258], [10.693, 9.877, 1.387], [5.162, 9.776, 5.817], [7.49, 2.592, 4.645], [9.879, 9.713, 7.385]], "Zr": [[1.4, 9.987, 4.147], [11.33, 5.849, 6.665], [7.78, 9.957, 10.175], [2.739, 1.25, 8.178], [1.649, 10.348, 7.485], [2.027, 4.44, 8.125], [6.782, 5.11, 2.124], [2.591, 9.214, 0.574], [2.43, 1.757, 4.959], [8.857, 6.564, 8.823], [7.832, 3.799, 7.586], [3.898, 3.674, 2.004], [9.079, 6.981, 0.298], [3.006, 7.442, 6.706], [5.24, 5.721, 8.728], [3.98, 7.518, 3.135], [5.814, 7.1, 11.718], [7.658, 4.148, 10.987], [4.48, 9.472, 9.226], [4.122, 0.238, 2.633], [2.741, 5.846, 11.071], [8.682, 1.134, 10.113]]}}, "structure_relaxed_by_dft": {"cubic_cell_side_angstrom": 11.781, "positions_angstrom": {"Ba": [[6.875, 9.677, 1.797], [11.048, 1.605, 6.643]], "O": [[10.398, 7.458, 1.666], [3.661, 9.808, 2.203], [8.899, 11.099, 8.865], [3.274, 3.515, 4.063], [11.772, 3.997, 7.535], [9.928, 6.458, 10.365], [4.786, 8.005, 7.498], [4.298, 7.065, 10.01], [1.32, 5.671, 9.661], [7.956, 11.519, 11.292], [7.661, 1.885, 8.355], [8.328, 8.457, 8.593], [1.733, 8.136, 2.906], [2.05, 11.638, 3.647], [10.605, 7.142, 7.738], [3.312, 6.71, 4.745], [7.647, 4.686, 3.779], [2.91, 9.289, 5.591], [6.725, 2.232, 11.078], [8.338, 4.939, 0.732], [6.916, 5.816, 7.468], [7.168, 6.373, 10.164], [1.477, 7.325, 0.037], [0.67, 2.062, 4.385], [2.636, 4.582, 0.812], [9.156, 5.354, 6.654], [7.029, 7.084, 1.392], [9.148, 2.721, 11.121], [0.775, 10.152, 0.837], [6.167, 3.991, 9.142], [3.973, 7.395, 0.893], [3.825, 5.479, 7.269], [6.184, 3.089, 6.186], [0.379, 9.553, 5.833], [3.621, 10.788, 7.906], [5.932, 9.041, 10.975], [4.569, 1.469, 8.875], [10.577, 1.476, 9.236], [4.329, 0.703, 4.514], [5.803, 0.124, 1.859], [8.582, 8.759, 11.55], [3.104, 1.69, 1.908], [1.782, 2.666, 9.233], [4.786, 5.617, 2.712], [10.914, 6.095, 4.553], [2.753, 2.8, 6.773], [3.16, 9.733, 10.771], [2.237, 8.493, 8.25], [5.705, 4.99, 0.044], [1.479, 11.617, 9.073], [11.345, 10.612, 3.408], [3.643, 4.593, 9.647], [1.821, 0.38, 6.467], [8.927, 2.745, 6.008], [11.444, 10.045, 8.314], [5.786, 3.182, 2.111], [1.407, 6.098, 6.864], [5.517, 8.464, 3.818], [8.83, 4.387, 9.079], [6.066, 10.442, 8.845]], "Pb": [[0.363, 6.263, 2.548], [0.174, 7.704, 9.692], [7.519, 1.422, 1.197], [4.841, 4.832, 5.184], [4.484, 2.675, 10.733], [8.628, 6.463, 4.727], [11.097, 3.574, 10.034], [6.003, 0.622, 7.457], [0.418, 0.937, 2.506], [11.448, 11.319, 10.173], [10.502, 9.844, 1.49], [5.148, 9.688, 5.811], [7.414, 2.4, 4.459], [9.676, 9.658, 7.134]], "Zr": [[1.284, 9.797, 4.111], [11.25, 5.671, 6.512], [7.671, 9.855, 10.0], [2.691, 1.192, 8.234], [1.568, 10.225, 7.399], [2.106, 4.385, 8.127], [6.662, 5.037, 2.012], [2.403, 9.05, 0.654], [2.547, 1.732, 4.995], [8.738, 6.48, 8.552], [7.736, 3.739, 7.343], [3.787, 3.602, 2.145], [9.028, 6.901, 0.292], [2.981, 7.363, 6.637], [5.285, 5.732, 8.681], [3.962, 7.57, 3.058], [5.73, 7.129, 11.546], [7.557, 4.108, 10.728], [4.336, 9.352, 9.195], [4.008, 0.049, 2.666], [2.76, 5.901, 11.112], [8.619, 1.151, 9.902]]}}, "run_times": ["melt and quench on the learned potential PET-MAD-S 1.6 (with VASP's single points, to correct its pressure), 6 runs (98 atoms): 7,021 to 8,003 s each on 4 vCPUs (Intel Xeon).", "r²SCAN+rVV10 relaxation in VASP, 6 runs (98 atoms): 350 to 2,526 s each on 16 vCPUs (AMD EPYC, Intel Xeon).", "r²SCAN response to a field in VASP, 4 runs (98 atoms): 1,719 to 8,062 s each on 16 vCPUs (AMD EPYC, Intel Xeon).", "r²SCAN response to a field in VASP (again, by damped steps, as the Born charges had missed their sum rule), 3 runs (98 atoms): 2,583 to 5,744 s each on 16 vCPUs (AMD EPYC, Intel Xeon).", "r²SCAN+rVV10 force constants in VASP, 4 runs (98 atoms): 762 to 1,137 s each on 16 vCPUs (AMD EPYC).", "r²SCAN+rVV10 elastic constants in VASP, 6 runs (98 atoms): 1,183 to 2,705 s each on 16 vCPUs (AMD EPYC, Intel Xeon).", "HSE06 levels in VASP, 4 runs (98 atoms): 408 to 468 s each on 16 vCPUs (AMD EPYC, Intel Xeon).", "r²SCAN optical spectrum in VASP, 4 runs (98 atoms): 883 to 1,866 s each on 16 vCPUs (AMD EPYC, Intel Xeon).", "r²SCAN response to a field in VASP (again, by damped steps, as the Born charges had missed their sum rule), with no result: 5,005 s on 16 vCPUs (AMD EPYC)."]}